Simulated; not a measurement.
{"material": "Mo3B2", "structure_type": "space group P4/mbm", "space_group": "P4/mbm (127)", "method": "Plane-wave PAW DFT, on a perfect, fully ordered crystal. r²SCAN, PBEsol and RPBE each relaxed it at 0 K within its space group, and searched its primitive cell for a lower electronic or magnetic state. Each keeps its own lattice. The main method is r²SCAN, whose lattice and moments any further method takes, with no such search. Spin–orbit coupling is left out unless it's named. Each film or square line is a flawless single crystal at 295 K, with the bulk's bands, and with walls that are assumed to scatter every electron diffusely. Grain boundaries, liners, surface states and confinement are left out, so the narrowest widths only show that model's limit. It's solved in the relaxation-time approximation, in which each state takes the transport time of the nearest patch of the Fermi surface in the bulk's full Boltzmann solution for scattering by phonons. A mean is over 192 evenly spread orientations, as for long grains in series.", "lab_check": "This model passed its lab check on elemental metals' films. With diffuse faces the main method differed from 16 measured rises in resistivity of thin single-crystal films, of 6 elemental metals and nearly all from one laboratory, by 39% on average (12 too low), where our limit for passing is 50%, and gave about half of the one magnet's. It differed from 12 less certain values by a factor of 1.5 on average. An earlier study of this model missed a stricter limit on more films. Lines are unchecked. No compound has a firm check.", "conventional_cell_by_method": {"r²SCAN": {"a_A": 6.0109, "c_A": 3.1444}, "PBEsol": {"a_A": 5.9834, "c_A": 3.1263}, "RPBE": {"a_A": 6.0544, "c_A": 3.1676}}, "primitive_cell_in_r²SCAN": {"vectors_A": [[6.0109, 0.0, 0.0], [0.0, 6.0109, 0.0], [0.0, 0.0, 3.1444]], "fractional_sites": [["Mo", 0.0, 0.0, 0.0], ["Mo", 0.5, 0.5, 0.0], ["Mo", 0.1729, 0.6729, 0.5], ["Mo", 0.8271, 0.3271, 0.5], ["Mo", 0.3271, 0.1729, 0.5], ["Mo", 0.6729, 0.8271, 0.5], ["B", 0.3876, 0.8876, 0.0], ["B", 0.6124, 0.1124, 0.0], ["B", 0.1124, 0.3876, 0.0], ["B", 0.8876, 0.6124, 0.0]]}, "largest_difference_from_a_fuller_solution_on_the_Cartesian_axes_at_5_to_20_nm_percent": {"r²SCAN": 0.9, "PBEsol": 1.4, "RPBE": 1.1, "r²SCAN with spin–orbit coupling": 1.1}, "widths_nm": [2, 3, 4, 5, 7, 10, 15, 20, 30, 50], "mean_resistivity_uohm_cm": {"r²SCAN": {"bulk": 21.8, "film": [43.4, 36.5, 32.9, 30.7, 28.1, 26.1, 24.6, 23.8, 23.1, 22.5], "line": [66.4, 51.6, 44.0, 39.5, 34.2, 30.3, 27.3, 25.8, 24.4, 23.3]}, "PBEsol": {"bulk": 21.0, "film": [42.9, 36.0, 32.4, 30.1, 27.5, 25.4, 23.9, 23.1, 22.4, 21.8], "line": [66.4, 51.3, 43.7, 39.1, 33.7, 29.7, 26.7, 25.2, 23.7, 22.6]}, "RPBE": {"bulk": 24.0, "film": [46.5, 39.3, 35.6, 33.2, 30.5, 28.4, 26.9, 26.1, 25.4, 24.8], "line": [70.2, 54.8, 47.0, 42.3, 36.8, 32.8, 29.7, 28.2, 26.7, 25.6]}, "r²SCAN with spin–orbit coupling": {"bulk": 22.1, "film": [44.2, 37.2, 33.6, 31.3, 28.6, 26.5, 25.0, 24.2, 23.5, 22.9], "line": [67.8, 52.6, 44.9, 40.3, 34.9, 30.9, 27.8, 26.3, 24.8, 23.7]}}, "least_and_most_of_the_orientations_tried_in_r²SCAN_uohm_cm": {"film": {"5 nm": [26.5, 39.8], "10 nm": [22.6, 33.4], "20 nm": [20.7, 30.2]}, "line": {"5 nm": [34.4, 51.3], "10 nm": [26.4, 39.2], "20 nm": [22.5, 33.0]}}, "by_top_face_in_r²SCAN_uohm_cm": {"(001), with the current along [100]": {"film": {"5 nm": 27.3, "10 nm": 22.8, "20 nm": 20.8}, "line": {"5 nm": 35.3, "10 nm": 26.8, "20 nm": 22.7}}, "(001), with the current at right angles to [100]": {"film": {"5 nm": 27.3, "10 nm": 22.8, "20 nm": 20.8}, "line": {"5 nm": 35.3, "10 nm": 26.8, "20 nm": 22.7}}, "(100), with the current along [001]": {"film": {"5 nm": 39.8, "10 nm": 33.4, "20 nm": 30.2}, "line": {"5 nm": 51.3, "10 nm": 39.2, "20 nm": 33.0}}, "(100), with the current at right angles to [001]": {"film": {"5 nm": 27.5, "10 nm": 23.1, "20 nm": 20.9}, "line": {"5 nm": 35.3, "10 nm": 26.8, "20 nm": 22.7}}, "(110), with the current along [001]": {"film": {"5 nm": 39.0, "10 nm": 33.2, "20 nm": 30.1}, "line": {"5 nm": 51.0, "10 nm": 38.9, "20 nm": 32.9}}, "(110), with the current at right angles to [001]": {"film": {"5 nm": 26.5, "10 nm": 22.7, "20 nm": 20.8}, "line": {"5 nm": 34.4, "10 nm": 26.4, "20 nm": 22.5}}, "(101), with the current along [010]": {"film": {"5 nm": 26.8, "10 nm": 22.7, "20 nm": 20.7}, "line": {"5 nm": 35.3, "10 nm": 26.7, "20 nm": 22.6}}, "(101), with the current at right angles to [010]": {"film": {"5 nm": 27.6, "10 nm": 24.1, "20 nm": 22.4}, "line": {"5 nm": 37.0, "10 nm": 28.6, "20 nm": 24.5}}, "(111), with the current along [10-1]": {"film": {"5 nm": 28.2, "10 nm": 24.4, "20 nm": 22.5}, "line": {"5 nm": 37.1, "10 nm": 28.7, "20 nm": 24.5}}, "(111), with the current at right angles to [10-1]": {"film": {"5 nm": 27.6, "10 nm": 23.7, "20 nm": 21.8}, "line": {"5 nm": 36.0, "10 nm": 27.8, "20 nm": 23.8}}}, "mean_resistivity_of_a_10_nm_line": {"range_across_methods_as_percent_of_their_mean": 9.8, "over_copper's_in_the_same_functional": {"r²SCAN": 3.73, "PBEsol": 3.71, "RPBE": 3.78, "r²SCAN with spin–orbit coupling": 3.8}}, "mean_resistivity_of_a_5_nm_line": {"range_across_methods_as_percent_of_their_mean": 7.9, "over_copper's_in_the_same_functional": {"r²SCAN": 2.72, "PBEsol": 2.72, "RPBE": 2.74, "r²SCAN with spin–orbit coupling": 2.77}}, "run_times": ["r²SCAN relaxation of the crystal, with a search for lower electronic states, in the DFT code (10 atoms): 102 s on 32 vCPUs (Intel Xeon).", "PBEsol relaxation of the crystal, with a search for lower electronic states, in the DFT code (10 atoms): 77 s on 32 vCPUs (AMD EPYC).", "RPBE relaxation of the crystal, with a search for lower electronic states, in the DFT code (10 atoms): 105 s on 32 vCPUs (Intel Xeon).", "r²SCAN phonons and phonon-limited resistivity, in the DFT code (10 atoms): 2,794 s on 32 vCPUs (Intel Xeon).", "PBEsol phonons and phonon-limited resistivity, in the DFT code (10 atoms): 1,619 s on 32 vCPUs (AMD EPYC 9755).", "RPBE phonons and phonon-limited resistivity, in the DFT code (10 atoms): 1,448 s on 32 vCPUs (Intel Xeon).", "r²SCAN with spin–orbit coupling phonons and phonon-limited resistivity, in the DFT code (10 atoms): 9,552 s on 32 vCPUs (AMD EPYC)."]}